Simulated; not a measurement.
{"material": "amorphous Si₉₁Al₉ oxynitride with 9% N", "family": "silicate glasses and oxynitrides", "design": {"base": "Si", "second": "Al", "second_percent": 9, "third": null, "third_percent": 0, "fourth": null, "fourth_percent": 0, "nitrogen": 9}, "nominal_atomic_percent": {"Al": 3.14, "N": 5.87, "O": 59.3, "Si": 31.7}, "method": "One cell of this glass, which learned potentials quenched from the melt and DFT then relaxed. One cell's values scatter about the glass's. Springs kept the hot anions from pairing. So fast a quench leaves more disorder than a real glass has, and the composition may really crystallise or unmix. VASP then calculated the cells in r²SCAN+rVV10 at one k-point, without spin. A cell counts as relaxed if no force is over 0.15 eV/Å. A learned potential proposes how the ions follow a strain or a field, and directions in which it slides are pinned. That can leave one cell's modulus a fifth too high. The moduli are Voigt's averages, an upper bound. Neighbours are counted within 1.32 times the cation's usual distance to its three nearest anions, and their means are over the cations. The mean bond length averages each kind of bond's median. The formation energy is from the elements' crystals and molecules, whose runs had their own cutoff and k-meshes, with no correction. The electrons' responses are plain r²SCAN's. The spectrum is of independent electrons on a finer mesh, with the empty bands raised by HSE06's shift. Tauc's line is fitted where α is 30,000 to 200,000 per cm, and no gap is given where it ends well below the cells' lowest transitions. The index is at 633 nm, from ε∞ in a finite field, with that spectrum's dispersion.", "check_against_measurements": {"summary": "Against measurements on dense films and bulk glasses of oxides and oxynitrides, this method's mean error, and its root-mean-square error in a change, were: density 1% low and 5% (45 cases); Young's modulus 18% low and 21% (29 cases); index 1% high and 3% (34 cases); dielectric constant κ 3% low and 37% (76 cases); Tauc gap 13% low and 23% (31 cases, and 1 with no value). Over amorphous materials of all sorts, they were 1% high and 2% for 50 bond lengths, and 1% high and 13% for 53 coordination numbers. No formation energy or thermal conductivity was compared.", "properties": {"density": {"bar": "met", "least_change_taken_as_resolved": "12%"}, "Young's modulus": {"bar": "missed, with an error in a change of 21% (23% among films), against a bar of 11% and 64% for predicting no change", "least_change_taken_as_resolved": "26%"}, "refractive index": {"bar": "missed, with an error in a change of 4.1% among films, against a bar of 3.5% and 19% for predicting no change", "least_change_taken_as_resolved": "7%"}, "dielectric constant κ": {"bar": "missed, with an error in a change of 37% (45% among films), against a bar of 15% and 90% for predicting no change", "least_change_taken_as_resolved": "57%"}, "Tauc gap": {"bar": "missed, with an error in a change of 23%, against a bar of 9% and 39% for predicting no change", "least_change_taken_as_resolved": "26%"}, "mean bond length": {"bar": "missed, with an error in a change of 2.7% among films, against a bar of 2% and 22% for predicting no change", "least_change_taken_as_resolved": "4%"}, "mean coordination number": {"bar": "missed, with an error in a change of 13% (15% among films), against a bar of 10% and 69% for predicting no change", "least_change_taken_as_resolved": "17%"}}}, "atoms_in_the_cell": {"Al": 4, "N": 6, "O": 59, "Si": 31}, "density_g_per_cm3": 2.237, "youngs_modulus_gpa": 63.726, "mean_coordination": 3.943, "mean_bond_length_angstrom": 1.651, "formation_energy_ev_per_atom": -2.74, "static_dielectric_constant": 4.376, "refractive_index": 1.507, "tauc_gap_ev": 5.507, "bulk_modulus_gpa": 38.546, "shear_modulus_gpa": 26.022, "electronic_dielectric_constant": 2.241, "hse06_gap_between_levels_at_gamma_ev": 4.75, "failures": [], "structure_from_the_learned_potential": {"cubic_cell_side_angstrom": 11.443, "positions_angstrom": {"Al": [[0.163, 7.92, 4.533], [4.84, 4.54, 8.824], [5.057, 5.895, 0.649], [10.298, 11.139, 8.961]], "N": [[6.848, 0.664, 11.296], [4.402, 10.618, 0.889], [8.43, 3.043, 10.714], [2.51, 9.092, 1.04], [0.429, 6.166, 5.086], [7.2, 9.85, 0.735]], "O": [[10.929, 11.079, 2.982], [4.6, 7.572, 0.797], [8.495, 7.579, 1.882], [2.867, 1.12, 10.205], [8.56, 9.928, 3.123], [1.554, 4.039, 9.423], [0.566, 10.439, 5.161], [2.107, 10.73, 7.087], [8.244, 5.648, 10.075], [6.994, 2.654, 1.655], [0.891, 8.276, 6.279], [2.815, 1.79, 7.743], [4.901, 0.51, 8.476], [10.1, 7.098, 7.082], [6.264, 8.629, 2.791], [0.028, 3.371, 4.67], [1.009, 6.074, 7.888], [9.156, 0.486, 7.875], [9.282, 10.702, 10.343], [2.259, 11.042, 2.971], [6.732, 4.366, 5.462], [5.371, 5.411, 10.402], [1.263, 4.808, 0.541], [1.853, 6.721, 2.183], [10.639, 4.538, 10.399], [8.036, 8.92, 6.581], [5.538, 8.858, 7.705], [8.525, 2.434, 6.087], [5.627, 8.919, 5.22], [9.956, 8.264, 4.797], [11.037, 10.006, 7.757], [6.566, 11.015, 6.544], [9.19, 5.155, 1.018], [1.597, 0.17, 0.627], [6.326, 5.243, 8.197], [0.699, 2.411, 11.219], [1.783, 1.485, 5.459], [1.091, 8.816, 3.319], [5.732, 6.479, 4.226], [9.422, 0.119, 5.167], [6.657, 2.126, 4.26], [10.952, 1.76, 6.662], [3.721, 8.145, 3.496], [6.849, 10.112, 9.507], [4.423, 9.036, 10.108], [8.072, 5.409, 3.39], [6.629, 7.564, 9.695], [6.14, 0.334, 2.533], [6.013, 2.172, 6.774], [4.188, 0.433, 5.945], [7.994, 6.591, 5.648], [1.337, 3.832, 6.718], [8.69, 1.078, 2.855], [3.767, 4.992, 1.407], [4.608, 2.947, 9.409], [0.317, 0.354, 9.655], [3.445, 5.029, 7.912], [1.747, 4.473, 3.154], [6.622, 5.76, 1.283]], "Si": [[0.765, 4.739, 4.358], [7.747, 10.673, 10.729], [9.438, 1.141, 6.467], [5.461, 0.659, 6.955], [8.077, 5.978, 1.855], [6.477, 9.395, 6.503], [2.241, 5.207, 1.735], [9.011, 7.759, 6.018], [0.638, 3.946, 10.761], [7.695, 8.97, 2.108], [0.861, 10.527, 3.59], [6.029, 11.115, 1.057], [7.013, 2.809, 5.675], [2.477, 8.159, 2.436], [7.422, 2.204, 0.147], [9.093, 4.542, 10.929], [2.723, 0.703, 6.546], [7.136, 1.573, 2.859], [2.728, 10.774, 1.38], [1.314, 1.0, 10.697], [5.314, 8.023, 3.926], [0.755, 9.931, 6.711], [9.386, 11.241, 3.574], [4.09, 8.979, 0.259], [3.829, 1.625, 9.034], [1.905, 4.7, 8.01], [0.67, 2.555, 5.951], [0.199, 6.785, 6.741], [5.828, 8.893, 9.286], [6.759, 5.967, 9.563], [7.108, 5.699, 4.655]]}}, "structure_relaxed_by_dft": {"cubic_cell_side_angstrom": 11.42, "positions_angstrom": {"Al": [[0.162, 7.911, 4.527], [4.852, 4.517, 8.809], [5.049, 5.876, 0.649], [10.271, 11.103, 8.949]], "N": [[6.843, 0.669, 11.275], [4.391, 10.597, 0.888], [8.396, 3.05, 10.648], [2.499, 9.074, 1.041], [0.428, 6.156, 5.075], [7.176, 9.824, 0.722]], "O": [[10.9, 11.055, 2.977], [4.575, 7.544, 0.785], [8.49, 7.557, 1.861], [2.856, 1.114, 10.198], [8.531, 9.901, 3.117], [1.553, 4.012, 9.393], [0.56, 10.414, 5.154], [2.109, 10.705, 7.076], [8.229, 5.669, 10.086], [6.978, 2.661, 1.638], [0.9, 8.258, 6.273], [2.811, 1.789, 7.735], [4.89, 0.502, 8.465], [10.081, 7.087, 7.081], [6.248, 8.594, 2.764], [0.004, 3.347, 4.657], [1.031, 6.055, 7.867], [9.124, 0.472, 7.874], [9.267, 10.676, 10.333], [2.262, 11.026, 2.979], [6.722, 4.369, 5.465], [5.355, 5.409, 10.372], [1.28, 4.804, 0.529], [1.861, 6.693, 2.192], [10.623, 4.538, 10.373], [8.026, 8.921, 6.596], [5.506, 8.87, 7.671], [8.507, 2.425, 6.084], [5.642, 8.929, 5.189], [9.935, 8.266, 4.79], [11.009, 9.978, 7.75], [6.572, 11.02, 6.523], [9.181, 5.116, 1.03], [1.582, 0.165, 0.637], [6.342, 5.208, 8.182], [0.687, 2.408, 11.203], [1.781, 1.476, 5.437], [1.093, 8.801, 3.312], [5.703, 6.469, 4.228], [9.388, 0.104, 5.161], [6.643, 2.136, 4.253], [10.933, 1.726, 6.656], [3.712, 8.142, 3.494], [6.832, 10.103, 9.476], [4.405, 9.025, 10.083], [8.052, 5.402, 3.389], [6.608, 7.558, 9.639], [6.128, 0.341, 2.525], [5.987, 2.189, 6.77], [4.184, 0.434, 5.932], [7.964, 6.607, 5.637], [1.339, 3.818, 6.682], [8.67, 1.081, 2.846], [3.777, 4.962, 1.417], [4.606, 2.935, 9.418], [0.312, 0.352, 9.632], [3.463, 4.988, 7.883], [1.739, 4.442, 3.15], [6.618, 5.747, 1.268]], "Si": [[0.759, 4.718, 4.361], [7.73, 10.653, 10.704], [9.409, 1.124, 6.463], [5.454, 0.669, 6.944], [8.07, 5.958, 1.852], [6.472, 9.4, 6.484], [2.248, 5.179, 1.742], [8.996, 7.762, 6.017], [0.642, 3.941, 10.734], [7.679, 8.945, 2.089], [0.858, 10.509, 3.585], [6.014, 11.097, 1.052], [6.998, 2.814, 5.673], [2.47, 8.139, 2.432], [7.41, 2.211, 0.13], [9.08, 4.538, 10.903], [2.718, 0.703, 6.532], [7.12, 1.582, 2.852], [2.72, 10.754, 1.386], [1.299, 0.995, 10.685], [5.303, 8.016, 3.915], [0.754, 9.907, 6.706], [9.358, 11.214, 3.566], [4.073, 8.959, 0.258], [3.821, 1.617, 9.03], [1.917, 4.674, 7.981], [0.657, 2.535, 5.933], [0.203, 6.768, 6.733], [5.803, 8.891, 9.251], [6.752, 5.962, 9.541], [7.086, 5.7, 4.655]]}}, "run_times": ["melt and quench on the learned potential PET-MAD-S 1.6 (with VASP's single points, to correct its pressure), 6 runs (98 to 103 atoms): 6,279 to 7,571 s each on 4 vCPUs (AMD EPYC).", "r²SCAN+rVV10 relaxation in VASP, 6 runs (98 to 103 atoms): 372 to 1,783 s each on 16 vCPUs (AMD EPYC).", "r²SCAN response to a field in VASP, 4 runs (98 to 103 atoms): 1,293 to 1,716 s each on 16 vCPUs (AMD EPYC).", "r²SCAN response to a field in VASP (again, by damped steps, as the Born charges had missed their sum rule), 4 runs (98 to 103 atoms): 1,289 to 2,107 s each on 16 vCPUs (AMD EPYC).", "r²SCAN+rVV10 force constants in VASP, 4 runs (98 to 103 atoms): 431 to 864 s each on 16 vCPUs (AMD EPYC).", "r²SCAN+rVV10 elastic constants in VASP, 6 runs (98 to 103 atoms): 842 to 1,275 s each on 16 vCPUs (AMD EPYC, Intel Xeon).", "HSE06 levels in VASP, 4 runs (98 to 103 atoms): 111 to 199 s each on 16 vCPUs (AMD EPYC).", "r²SCAN optical spectrum in VASP, 4 runs (98 to 103 atoms): 530 to 693 s each on 16 vCPUs (AMD EPYC, Intel Xeon)."]}